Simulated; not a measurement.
{"formula": "ZnGa2Te4", "space_group": "P-42m", "property": "Seebeck coefficient against doping and temperature", "of": {"carriers": "electrons"}, "method": {"name": "Boltzmann equation at a constant relaxation time, on r²SCAN's bands with spin–orbit coupling and without rVV10", "program": "The DFT code and BoltzTraP2 26.3.1", "known_error": "In our tests on 18 doped crystals with gaps under 1 eV in r²SCAN, it missed 76 measured coefficients by 24 μV/K in the median, and nine in ten by under 100."}, "notes": ["BoltzTraP2 interpolated the bands from 177 k-points that symmetry leaves distinct, and misses further points near the edges by about 1 meV.", "Each mass is that of one parabolic band with as many electrons and the same conductivity or Seebeck coefficient. Those are of the electrons alone, and count the undoped crystal's own among them.", "The values without an axis are for grains of all orientations side by side.", "While one sign of carrier conducts, the coefficient depends on how the relaxation time changes with energy, and not on its length. The second set of values has scattering in proportion to the density of states, which in doped crystals missed measurements by more, nearly always falling short, and sometimes had the wrong sign.", "Doping only moves the Fermi level in the static crystal's bands, which is crude at 10²¹ per cm³. Phonon drag and polarons are left out, and whether the crystal can be so doped or so heated isn't calculated.", "The remaining notes are on the crystal's structure and ground state.", "Without spin–orbit coupling, a narrow gap in r²SCAN+rVV10 of a compound of Sb, Te, Hg or Tl can be too wide as well as too narrow.", "With spin–orbit coupling a gap in r²SCAN+rVV10 is usually too narrow, so it needn't be nearer the real one than the gap without."], "caution": "Some of these results are doubtful; see the notes after them.", "values": {"net_doping_per_cm3": [1e+18, 1e+19, 1e+20, 1e+21], "seebeck_coefficient_microvolt_per_K": {"300 K": [-390, -210, -84, null], "600 K": [-510, -316, -148, -48], "900 K": [-453, -377, -197, -73]}, "seebeck_coefficient_with_scattering_by_density_of_states_microvolt_per_K": {"300 K": [-298, -131, -45, null], "600 K": [-418, -230, -88, -9], "900 K": [-431, -293, -126, -18]}, "seebeck_coefficient_by_axis_microvolt_per_K": {"a": {"300 K": [-394, -214, -87, null], "600 K": [-515, -322, -152, -51], "900 K": [-448, -383, -202, -76]}, "c": {"300 K": [-385, -205, -79, null], "600 K": [-501, -308, -141, -44], "900 K": [-462, -368, -188, -67]}}, "conductivity_over_relaxation_time_1e18_per_ohm_m_s": {"300 K": [0.098, 0.97, 9.4, null], "600 K": [0.094, 0.94, 9.1, 70], "900 K": [0.12, 0.9, 8.7, 68]}, "conductivity_over_relaxation_time_by_axis_1e18_per_ohm_m_s": {"a": {"300 K": [0.085, 0.85, 8.6, null], "600 K": [0.085, 0.84, 8.4, 69], "900 K": [0.11, 0.83, 8.1, 67]}, "c": {"300 K": [0.13, 1.2, 11, null], "600 K": [0.11, 1.1, 10, 71], "900 K": [0.14, 1.0, 9.7, 69]}}, "undoped_seebeck_coefficient_microvolt_per_K": {"600 K": -296, "900 K": -214}, "undoped_seebeck_coefficient_with_scattering_by_density_of_states_microvolt_per_K": {"600 K": -499, "900 K": -361}, "undoped_seebeck_coefficient_by_axis_microvolt_per_K": {"a": {"600 K": -249, "900 K": -186}, "c": {"600 K": -374, "900 K": -263}}, "undoped_conductivity_over_relaxation_time_1e18_per_ohm_m_s": {"600 K": 0.0028, "900 K": 0.069}, "undoped_conductivity_over_relaxation_time_by_axis_1e18_per_ohm_m_s": {"a": {"600 K": 0.0026, "900 K": 0.066}, "c": {"600 K": 0.0031, "900 K": 0.076}}, "undoped_carriers_of_each_sign_per_cm3": {"600 K": 2e+16, "900 K": 5.3e+17}, "fermi_level_above_the_conduction_band_bottom_eV": {"300 K": [-0.04, 0.03, 0.15, null], "600 K": [-0.16, -0.03, 0.13, 0.49], "900 K": [-0.28, -0.11, 0.1, 0.48]}, "conductivity_mass_in_electron_masses": {"300 K": [0.29, 0.29, 0.3, null], "600 K": [0.3, 0.3, 0.31, 0.41], "900 K": [0.31, 0.32, 0.33, 0.42]}, "seebeck_mass_in_electron_masses": {"300 K": [0.45, 0.49, 0.63, null], "600 K": [0.57, 0.58, 0.64, 0.82], "900 K": [0.63, 0.64, 0.67, 0.83]}, "highest_power_factor_over_relaxation_time_1e10_W_per_m_K2_s": {"300 K": 6.6, "600 K": 20, "900 K": 38}, "doping_at_that_power_factor_per_cm3": {"300 K": 8e+19, "600 K": 2e+20, "900 K": 3e+20}, "seebeck_coefficient_at_that_power_factor_microvolt_per_K": {"300 K": -92, "600 K": -118, "900 K": -123}, "with_a_coefficient_of_at_least_100_microvolt_per_K": {"highest_power_factor_over_relaxation_time_1e10_W_per_m_K2_s": {"300 K": 6.6}, "doping_at_that_power_factor_per_cm3": {"300 K": 7e+19}, "seebeck_coefficient_at_that_power_factor_microvolt_per_K": {"300 K": -101}}, "gap_of_these_bands_eV": 0.76}, "structure": {"cell": {"a": 5.906, "c": 6.006}, "sites": [["Zn", "1a", 0, 0, 0], ["Ga", "2f", 0.5, 0, 0.5], ["Te", "4n", 0.2679, 0.2679, 0.2324]], "relaxed_in": "r²SCAN+rVV10", "starting_structure": "a calculated one from the Alexandria database"}, "ground_state": {"method": "r²SCAN+rVV10", "program": "dft", "energy_above_hull_meV_per_atom": 7, "magnetic_order": "none"}, "notes_on_the_results": {"notes": ["The undoped crystal's own electrons and holes change the coefficient by 10 μV/K or more up to 10¹⁸ per cm³ at 900 K, and the second set's often at heavier doping and lower temperature too. Those values hang on the gap, and on giving electrons and holes the same relaxation time. r²SCAN usually makes a gap too narrow. HSE06 gives these bands a gap of 1.08 eV.", "The bands have a gap of 0.76 eV, against a gap of 1.03 eV without spin–orbit coupling.", "Within 0.3 eV of their bottom, the conduction bands have minima at A (one valley), at Γ (one valley, 0.03 eV higher), at Γ (one valley, 0.09 eV higher) and at A (one valley, 0.09 eV higher). Valleys with a barrier of under 15 meV between them count as one.", "The undoped values hang on the gap, and the coefficient above all on the assumption that electrons and holes have the same relaxation time. At 600 K they hold only for a perfect crystal, since a real one's defects can outnumber so few carriers. At 300 K the gap is too wide for the sums to give them.", "A null Seebeck coefficient at one doping is where the Fermi level would lie over 0.5 eV beyond the gap, which wasn't calculated.", "The highest power factor is sought among the dopings of 10¹⁷ to 10²¹ per cm³ that give the coefficient the carriers' own sign, and leave the Fermi level within 0.5 eV of the gap. At 300 K its coefficient is under 100 μV/K in size, so the carriers' own conduction of heat would leave a poor thermoelectric.", "The remaining notes are on the crystal's structure and ground state.", "The crystal lies 7 meV per atom above another structure of this formula, one from the Materials Project in space group I-4."]}, "run_times": {"this_property": ["r²SCAN single point, 2 runs (7 atoms): 7 s (48 k-points) and 12 s (192 k-points) on 4 vCPUs (AMD EPYC).", "r²SCAN single point with band energies, 5 runs (7 atoms, 48 k-points): from 7 s (bands at 7 k-points) to 15 s (bands at 54 k-points) on 4 vCPUs (AMD EPYC), summing to 45 s.", "r²SCAN+SOC single point with band energies, 3 runs (7 atoms, 48 k-points): from 21 s (bands at 30 k-points) to 36 s (bands at 90 k-points) on 16 vCPUs (Intel Xeon), summing to 79 s.", "r²SCAN+SOC single point with band energies (7 atoms, 48 k-points, bands at 6 k-points): 31 s on 4 vCPUs (Intel Xeon).", "BoltzTraP2, band interpolation and Boltzmann transport (7 atoms, 10 bands, 177 irreducible k-points): 9 s on 4 vCPUs (Intel Xeon).", "BoltzTraP2, band interpolation and search for valleys (7 atoms, 10 bands, 177 irreducible k-points): 7 s on 4 vCPUs (Intel Xeon).", "Together these used 28 vCPU-minutes."]}}